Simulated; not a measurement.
{"formula": "RbTl2PaCl8", "space_group": "P2/m", "property": "spin–orbit splittings at the band edges", "method": {"name": "r²SCAN with spin–orbit coupling", "program": "dft", "known_error": "In our tests on 11 semiconductors with no atom heavier than tellurium, r²SCAN's split-off energies were typically 5% under the measured ones (in Carrier and Wei, arXiv:cond-mat/0403409), while its gaps are usually too narrow, and its spin splittings have had only one test against measurement (Sakano et al., arXiv:1205.3005)."}, "notes": ["The bands, and so the gap, were made self-consistent with spin–orbit coupling, with no atom moved.", "The crystal has an inversion, which with time reversal keeps every level twofold, so no band's spins are split.", "Coordinates of k are in the reciprocal axes of the conventional cell.", "The remaining notes are on the crystal's structure and ground state.", "Few compounds of Pa have been made, so a missing competing phase is likelier than usual.", "Where empty 5f levels set the gap, that in r²SCAN+rVV10 can be far narrower than a hybrid functional's, and we haven't tested it against measurement.", "With spin–orbit coupling a gap in r²SCAN+rVV10 is usually too narrow, so it needn't be nearer the real one than the gap without."], "caution": "The crystal's structure or ground state is in some doubt; see the notes after the results.", "values": {"r²SCAN_gap_without_the_coupling_eV": 1.36, "r²SCAN_gap_with_the_coupling_eV": 1.24, "valence_top_at": "near k = (0.25, 0, −0.37)", "conduction_bottom_at": "zone-boundary point k = (0, 0.5, 0.5)", "valence_spin_splitting_meV": 0, "valence_spin_splitting_coefficient_α_eV_Å": 0, "conduction_spin_splitting_meV": 0, "conduction_spin_splitting_coefficient_α_eV_Å": 0}, "structure": {"cell": {"a": 5.78, "b": 9.752, "c": 7.321, "beta": 105.94}, "sites": [["Rb", "1a", 0, 0, 0], ["Tl", "2l", 0.5, 0.223, 0.5], ["Pa", "1b", 0, 0.5, 0], ["Cl", "2m", 0.5686, 0, 0.2595], ["Cl", "2n", 0.428, 0.5, 0.2106], ["Cl", "4o", 0.069, 0.3071, 0.7808]], "relaxed_in": "r²SCAN+rVV10", "starting_structure": "a calculated one from the Alexandria database"}, "ground_state": {"method": "r²SCAN+rVV10", "program": "dft", "energy_above_hull_meV_per_atom": 74, "magnetic_order": "none"}, "notes_on_the_results": {"notes": ["Without the coupling, the conduction edge at the zone-boundary point k = (0.5, 0, −0.5) has three levels within 300 meV. With it, the second pair of levels there lies 376 meV higher than the first, and the third 460 meV higher. The closest fit to one threefold level has a split-off energy of 299 meV. That doesn't count as a value, since they may be unrelated f levels of Pa.", "Without the coupling, the valence edge isn't a threefold level that lies clear of the other bands, so it gets no split-off energy.", "The remaining notes are on the crystal's structure and ground state.", "The crystal's relaxation moved far from the starting structure.", "The crystal's strongest bonds, judged by their lengths, formed layers before its relaxation, and now form a three-dimensional network."]}, "run_times": {"this_property": ["r²SCAN single point, 2 runs (12 atoms): 10 s (24 k-points) and 26 s (108 k-points) on 4 vCPUs (Intel Xeon).", "r²SCAN single point with band energies (12 atoms, 24 k-points, bands at 78 k-points): 15 s on 16 vCPUs (Intel Xeon).", "r²SCAN single point with band energies (12 atoms, 24 k-points, bands at 21 k-points): 15 s on 4 vCPUs (Intel Xeon).", "r²SCAN+SOC single point with band energies (12 atoms, 24 k-points, with a search for the band edges over many further k-points): 19 s on 16 vCPUs (Intel Xeon).", "Together these used 12 vCPU-minutes."]}}